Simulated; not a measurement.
{"formula": "Ba2BiSbO6", "space_group": "C2/m", "property": "infrared spectrum", "method": {"name": "r²SCAN, from the harmonic vibrations at Γ and the Born charges", "program": "dft", "known_error": "In our tests of r²SCAN on 200 measured infrared and Raman lines of 41 crystals, half of the frequencies were within 1.6% and nine in ten within 7%, soft ones worst, but no intensity was compared with a measurement."}, "notes": ["By symmetry, the optical modes are 7Ag + 5Bg, seen in Raman spectra alone; and 6Au + 9Bu, seen in infrared spectra alone.", "The lines are at their harmonic, transverse frequencies. Stability away from Γ wasn't calculated. Only some are described one by one, mostly the strongest. Intensities are areas, averaged over directions and for a mole of the formula as it's written. A relative one has the largest as 100, and is null where symmetry forbids the line. Brackets give the direction of the field that is absorbed. Only the main shares of the kinetic energy are given. A line with no motion named may still stretch bonds.", "The values leave out spin–orbit coupling.", "The remaining notes are on the crystal's structure and ground state.", "With spin–orbit coupling a gap in r²SCAN is usually too narrow, so it needn't be nearer the real one than the gap without."], "caution": "Some of these results are doubtful; see the notes after them.", "values": {"infrared_active_lines": 15, "strongest_line_cm-1": 504, "its_intensity_km_per_mol": 1616, "total_intensity_km_per_mol": 10735, "highest_polar_longitudinal_frequency_cm-1": 650, "lines": [{"frequency_cm-1": 44, "symmetry": "Bg", "relative_intensity": null, "raman_active": true, "kinetic_energy": "O 100%", "motion": "turns SbO₆ groups"}, {"frequency_cm-1": 141, "symmetry": "Au (∥ b)", "relative_intensity": 51, "raman_active": false, "kinetic_energy": "Bi 53%, O 37%"}, {"frequency_cm-1": 141, "symmetry": "Bu (⊥ b)", "relative_intensity": 57, "raman_active": false, "kinetic_energy": "Bi 47%, O 40%"}, {"frequency_cm-1": 148, "symmetry": "Bu (⊥ b)", "relative_intensity": 68, "raman_active": false, "kinetic_energy": "O 44%, Bi 35%, Sb 18%", "motion": "shifts SbO₆ groups"}, {"frequency_cm-1": 305, "symmetry": "Bu (⊥ b)", "relative_intensity": 52, "raman_active": false, "kinetic_energy": "Sb 54%, O 43%", "motion": "bends SbO₆ groups"}, {"frequency_cm-1": 311, "symmetry": "Bu (⊥ b)", "relative_intensity": 62, "raman_active": false, "kinetic_energy": "Sb 50%, O 47%", "motion": "bends SbO₆ groups"}, {"frequency_cm-1": 504, "symmetry": "Au (∥ b)", "relative_intensity": 100, "raman_active": false, "kinetic_energy": "O 93%", "motion": "stretches Sb–O antisymmetrically"}, {"frequency_cm-1": 506, "symmetry": "Bu (⊥ b)", "relative_intensity": 96, "raman_active": false, "kinetic_energy": "O 94%", "motion": "stretches Sb–O antisymmetrically"}, {"frequency_cm-1": 513, "symmetry": "Bu (⊥ b)", "relative_intensity": 93, "raman_active": false, "kinetic_energy": "O 94%", "motion": "stretches Sb–O antisymmetrically"}, {"frequency_cm-1": 684, "symmetry": "Ag", "relative_intensity": null, "raman_active": true, "kinetic_energy": "O 100%", "motion": "stretches Sb–O symmetrically"}], "all_absorbing_lines_cm-1": [102, 106, 115, 141, 141, 148, 207, 218, 249, 301, 305, 311, 504, 506, 513], "their_relative_intensities": [19, 11, 4, 51, 57, 68, 1, 2, 2, 47, 52, 62, 100, 96, 93]}, "structure": {"cell": {"a": 10.466, "b": 6.041, "c": 6.094, "beta": 125.32}, "sites": [["Ba", "4i", 0.2489, 0, 0.7459], ["Bi", "2a", 0, 0, 0], ["Sb", "2d", 0, 0.5, 0.5], ["O", "4i", 0.2692, 0, 0.2142], ["O", "8j", 0.0293, 0.2667, 0.2998]], "relaxed_in": "r²SCAN", "starting_structure": "a measured one from the Crystallography Open Database"}, "ground_state": {"method": "r²SCAN", "program": "dft", "energy_above_hull_meV_per_atom": 0, "magnetic_order": "none"}, "notes_on_the_results": {"notes": ["The second strongest line, at 506 cm⁻¹, is 96% as strong as the strongest, so a small error could make them change places.", "The Born charges, as means over directions and each element's atoms, are 2.74 for Ba, 4.88 for Bi, 5.77 for Sb and −2.69 for O.", "The remaining notes are on the crystal's structure and ground state.", "Without spin–orbit coupling, a wide gap in r²SCAN of an oxide of Bi is typically within about 10% of the measured edge of absorption."]}, "run_times": {"this_property": ["r²SCAN DFPT Γ-point phonons, permittivity and Born charges with their ground state (10 atoms, 4×4×4 k-mesh, 4×4×4 k-mesh for the field's response in a reduced basis): 3.5 min on 16 vCPUs (AMD EPYC)."]}}